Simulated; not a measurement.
{"formula": "Sc2Ru5AlSi2", "space_group": "P4/mbm", "property": "Bader charges", "method": {"name": "r²SCAN, with Bader's analysis of the density", "program": "our DFT code", "known_error": "In our tests on over 100 crystals, our DFT code's and VASP's mean charges of an element differed by 0.01 e in the median, and by about 0.3 e at most, in perchlorates, where our DFT code's match a calculation with all the electrons."}, "notes": ["Sites are numbered by element in the order of the structure's list, and are given only where an element's atoms differ by 0.05 e or more.", "A Bader charge is not an oxidation state: in a salt it's usually smaller, and in an alloy it also counts how the atoms share the space.", "Our own script averages the atoms' charges, and gives any maximum of the density on a bond between two like atoms of a non-metal or metalloid to those atoms.", "Electrons between the atoms, as in an electride, count as an atom's unless the density has a maximum there."], "values": {"mean_charges_e": {"Sc": 1.63, "Ru": -1.29, "Al": 1.74, "Si": 0.72}, "charges_of_unlike_sites_e": {"Ru1": -1.15, "Ru2": -1.32}, "mean_basin_volumes_Å3": {"Sc": 10.3, "Ru": 20.2, "Al": 6.7, "Si": 9.8}}, "structure": {"cell": {"a": 9.673, "c": 3.157}, "sites": [["Sc", "4g", 0.1715, 0.6715, 0], ["Ru", "2c", 0, 0.5, 0.5], ["Ru", "8j", 0.0694, 0.2037, 0.5], ["Al", "2a", 0, 0, 0], ["Si", "4g", 0.3702, 0.8702, 0]], "relaxed_in": "r²SCAN", "starting_structure": "a calculated one from the Alexandria database"}, "ground_state": {"method": "r²SCAN", "program": "our DFT code", "energy_above_hull_meV_per_atom": 0, "magnetic_order": "none"}, "run_times": {"this_property": ["Our DFT code, r²SCAN single point with Bader charges (20 atoms, 288 k-points): 30 s on 16 vCPUs (AMD EPYC)."]}}